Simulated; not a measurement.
{"formula": "Cs2InAlCl6", "space_group": "Fm-3m", "property": "relaxed structure and formation energy", "method": {"name": "r²SCAN+rVV10", "program": "dft"}, "notes": ["A learned potential took the relaxation's first steps, and DFT finished it. No distortion of lower symmetry was looked for, except any that an order of spins or orbitals brings, so the crystal may be unstable against one.", "The hull is built from a list of measured and predicted phases of these elements, in the same method. Most of those were relaxed by a learned potential and then loosely by DFT, which in a few left the potential's cell as it was.", "The formation energy is relative to bcc Cs, fcc In, fcc Al and Cl₂ molecules.", "Our list of phases has no other structure of this formula, so none was compared.", "The relaxed crystal is itself among the listed phases, one from the Materials Project.", "The gap of a halide in r²SCAN+rVV10 is typically 25 to 35% too narrow, by our tests."], "values": {"formation_energy_eV_per_atom": -1.931, "energy_above_hull_meV_per_atom": 48, "cohesive_energy_eV_per_atom": 3.51, "band_gap_eV": 3.07, "gap_is_direct": false, "least_direct_gap_eV": 3.5, "density_g_per_cm3": 3.45, "volume_Å3_per_atom": 29.9, "magnetic_order": "none", "dimensions_of_bonding": 3, "is_polar": false, "nearest_neighbours_Å": {"Al–Cl": 2.33, "In–Cl": 2.97, "Cs–Cl": 3.77}, "neighbours": {"Cs": "12 Cl at 3.77 Å [CsCl₁₂ cuboctahedron]", "In": "6 Cl at 2.97 Å [InCl₆ octahedron]", "Al": "6 Cl at 2.33 Å [AlCl₆ octahedron]", "Cl": "1 Al at 2.33 Å, 1 In at 2.97 Å (Al–Cl–In 180°) and 4 Cs at 3.77 Å"}, "lowest_mixture_of_other_formulas": [{"formula": "CsAlCl4", "space_group": "Pnma", "share_of_atoms": 0.6, "formation_energy_eV_per_atom": -2.144, "structure_is_from": "the Materials Project"}, {"formula": "Cs3InCl6", "space_group": "Pbcm", "share_of_atoms": 0.333, "formation_energy_eV_per_atom": -2.076, "structure_is_by_analogy": true}, {"formula": "In", "share_of_atoms": 0.067}], "energy_above_that_mixture_meV_per_atom": 48}, "structure": {"cell": {"a": 10.615}, "sites": [["Cs", "8c", 0.25, 0.25, 0.25], ["In", "4a", 0, 0, 0], ["Al", "4b", 0.5, 0.5, 0.5], ["Cl", "24e", 0.2802, 0, 0]], "relaxed_in": "r²SCAN+rVV10", "before_relaxation": {"source": "a calculated one from the Materials Project", "space_group": "Fm-3m", "cell": {"a": 10.878}, "sites": [["Cs", "8c", 0.25, 0.25, 0.25], ["In", "4a", 0, 0, 0], ["Al", "4b", 0.5, 0.5, 0.5], ["Cl", "24e", 0.283, 0, 0]]}}, "notes_on_the_results": {"notes": ["Through its 6 Cl, In shares corners with 6 Al. Through its 6 Cl, Al shares corners with 6 In. That count leaves out Cs.", "No moments survive from a start with parallel spins.", "The band gap is indirect, from X to L. The least direct gap lies at L."], "on_the_method": {"known_error": "On compounds with a large volume per atom in our tests, it missed measured formation enthalpies by 0.06 eV per atom and volumes by 1.7% on average. Its competing phases and elements may have used any of our builds. Put on one zero, their energies agreed within 0.13 meV per atom in nine of ten, but about one magnetic run in fifty ended in another state."}}, "run_times": {"relaxation_and_ground_state": ["The learned potential PET-MAD, first guess at the structure, which DFT may not use (10 atoms): 15 s on 4 vCPUs (Intel Xeon).", "r²SCAN+rVV10 single point (10 atoms, 3×3×3 k-mesh, spin-polarised): 9 s on 4 vCPUs (Intel Xeon).", "r²SCAN+rVV10 relaxation (10 atoms, 3×3×3 k-mesh, 5 steps): 12 s on 4 vCPUs (Intel Xeon).", "r²SCAN+rVV10 relaxation (10 atoms, 5×5×5 k-mesh, 2 steps): 8 s on 16 vCPUs (Intel Xeon).", "r²SCAN+rVV10 single point with band energies, 2 runs (10 atoms, 3×3×3 k-mesh): 7 s (bands at 6 k-points) and 15 s (bands at 22 k-points) on 4 vCPUs (Intel Xeon).", "Together these used 6.0 vCPU-minutes."]}}